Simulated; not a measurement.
{"formula": "Cd2MnI6", "space_group": "P-31m", "property": "band gap", "method": {"name": "HSE06, without phonons or spin–orbit coupling, but for the values that name the coupling", "program": "dft", "known_error": "We have no test on such magnets, and in our tests on 44 magnetic insulators of 3d metals HSE06 missed the measured gap by 0.7 eV on average."}, "notes": ["Whether the gap is direct is judged in the zone of the magnetic cell, which is twice as large as the crystal's primitive cell and folds its bands.", "Excitations within a partly filled d shell can absorb light far below this gap.", "That is with the moments along c, and is only an estimate, since a magnet's band edges may be other states in the two methods.", "The remaining notes are on the crystal's structure and ground state.", "r²SCAN+U+rVV10 can choose the wrong magnetic order, or give one to a crystal that really has none."], "caution": "The crystal's structure or ground state is in some doubt; see the notes after the results.", "values": {"band_gap_eV": 3.2, "gap_type": "indirect", "least_direct_gap_eV": 3.28, "band_gap_with_spin_orbit_eV": 3.01, "sizes_of_the_largest_moments_within_atomic_spheres_μB": {"Mn": 4.63}}, "structure": {"cell": {"a": 7.299, "c": 6.882}, "sites": [["Cd", "2c", "1/3", "2/3", 0], ["Mn", "1a", 0, 0, 0], ["I", "6k", 0.3264, 0, 0.2473]], "relaxed_in": "r²SCAN+U+rVV10 (U = 1.7 eV on Mn)", "starting_structure": "a calculated one, made by putting other elements into a structure from the Materials Project or the Crystallography Open Database and relaxing it with the learned potential PET-OMat"}, "ground_state": {"method": "r²SCAN+U+rVV10", "program": "dft", "energy_above_hull_meV_per_atom": 2, "band_gap_eV": 2.65, "band_gap_with_spin_orbit_eV": 2.46, "magnetic_order": "antiferromagnetic"}, "notes_on_the_results": {"notes": ["The gap with spin–orbit coupling is HSE06's, less the 0.19 eV that the coupling takes from the gap in r²SCAN+U+rVV10 on this structure.", "The remaining notes are on the crystal's structure and ground state.", "The ground state's band edges weren't searched for again with spin–orbit coupling, so its gap with that may be too wide."]}, "run_times": {"this_property": ["HSE06 single point with band energies (18 atoms, 12 k-points, bands at 12 k-points, spin-polarised): 2.4 min on 32 vCPUs (Intel Xeon)."]}}